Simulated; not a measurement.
{"material": "amorphous Sb₃₇Te₅₄Se₉", "family": "selector and phase-change alloys", "design": {"base": "Te", "second": "Se", "second_percent": 9, "third": "Sb", "third_percent": 37, "fourth": null, "fourth_percent": 0}, "nominal_atomic_percent": {"Sb": 37.0, "Se": 9.0, "Te": 54.0}, "method": "One cell of this glass, which learned potentials quenched from the melt and DFT then relaxed. One cell's values scatter about the glass's. The melts were cooled under a load, which was chosen to bring six trial glasses near their measured densities. So fast a quench leaves more disorder than a real glass has, and the composition may really crystallise or unmix. VASP then calculated the cells in r²SCAN+rVV10 at one k-point, without spin. A cell counts as relaxed if no force is over 0.15 eV/Å. A learned potential proposes how the ions follow a strain or a field, and directions in which it slides are pinned. That can leave one cell's modulus a fifth too high. The moduli are Voigt's averages, an upper bound. Neighbours are counted within 0.4 Å of the sum of their covalent radii but not across four-membered rings, and their means are over the atoms. The mean bond length averages each kind of bond's median. The formation energy is from the elements' crystals and molecules, whose runs had their own cutoff and k-meshes, with no correction. The electrons' responses are plain r²SCAN's. The spectrum is of independent electrons on a finer mesh, with the empty bands raised by HSE06's shift. Tauc's line is fitted where α is 100,000 to 400,000 per cm. The index is at 1550 nm, from that spectrum alone. The index leaves out the defects' absorption, below the Tauc gap or under 0.25 eV in r²SCAN. A nearly gapless cell's index can be a fifth from the others'.", "check_against_measurements": {"summary": "Against measurements on chalcogenide films and glasses, this method's mean error, and its root-mean-square error in a change, were: density 3% low and 4% (32 cases, and 1 with no value); Young's modulus 14% low and 20% (32 cases); index 7% high and 11% (18 cases); dielectric constant κ 4% high and 24% (8 cases, and 2 with no value); Tauc gap 22% low and 29% (27 cases). Over amorphous materials of all sorts, they were 1% high and 2% for 50 bond lengths, and 1% high and 13% for 53 coordination numbers. Between like materials the Tauc gap did no better than predicting no change. There were too few cases to judge dielectric constant κ. No formation energy or thermal conductivity was compared.", "properties": {"density": {"bar": "met", "least_change_taken_as_resolved": "10%"}, "Young's modulus": {"bar": "missed, with an error in a change of 20%, against a bar of 13% and 44% for predicting no change", "least_change_taken_as_resolved": "22%"}, "refractive index": {"bar": "missed, with an error in a change of 11%, against a bar of 3.5% and 22% for predicting no change", "least_change_taken_as_resolved": "13%"}, "mean bond length": {"bar": "missed, with an error in a change of 2.7% among films, against a bar of 2% and 22% for predicting no change", "least_change_taken_as_resolved": "4%"}, "mean coordination number": {"bar": "missed, with an error in a change of 13% (15% among films), against a bar of 10% and 69% for predicting no change", "least_change_taken_as_resolved": "17%"}}, "failed": {"Tauc gap, between like materials": "an error in a change of 29%, against a bar of 9% and 24% for predicting no change"}}, "atoms_in_the_cell": {"Sb": 38, "Se": 9, "Te": 55}, "density_g_per_cm3": 5.763, "youngs_modulus_gpa": 17.811, "mean_coordination": 2.588, "mean_bond_length_angstrom": 2.853, "formation_energy_ev_per_atom": -0.022, "refractive_index": 4.613, "tauc_gap_ev": 0.807, "bulk_modulus_gpa": 18.111, "shear_modulus_gpa": 6.665, "electronic_dielectric_constant": 17.141, "hse06_gap_between_levels_at_gamma_ev": 0.984, "failures": [], "structure_from_the_learned_potential": {"cubic_cell_side_angstrom": 15.067, "positions_angstrom": {"Sb": [[6.066, 5.682, 8.844], [1.462, 4.491, 6.281], [12.954, 0.913, 11.622], [0.171, 10.993, 11.172], [3.465, 13.459, 7.882], [9.1, 8.333, 14.975], [4.276, 9.91, 3.8], [7.096, 11.258, 7.198], [7.227, 2.846, 5.756], [5.317, 7.707, 0.904], [0.656, 8.441, 6.11], [13.831, 2.13, 3.291], [9.913, 12.774, 10.221], [6.126, 12.572, 12.675], [1.062, 6.705, 1.811], [3.443, 1.158, 6.101], [1.708, 10.346, 14.987], [2.042, 5.485, 9.988], [8.962, 1.936, 10.476], [14.722, 7.165, 12.903], [13.292, 10.496, 2.451], [7.158, 5.114, 13.298], [10.174, 12.324, 14.08], [4.231, 2.799, 12.032], [14.453, 13.443, 6.78], [10.419, 9.581, 4.617], [9.699, 5.059, 7.748], [0.311, 1.978, 9.391], [7.85, 12.553, 2.663], [11.449, 0.721, 7.379], [5.761, 0.758, 0.844], [14.228, 7.866, 8.59], [9.547, 9.01, 8.996], [13.023, 14.953, 1.576], [11.016, 4.746, 12.367], [5.004, 9.382, 10.033], [9.798, 1.156, 3.362], [2.749, 13.936, 12.004]], "Se": [[4.601, 3.403, 5.454], [9.07, 14.069, 12.434], [4.734, 10.404, 1.326], [10.558, 11.217, 2.538], [2.097, 1.308, 12.511], [12.224, 6.909, 11.72], [10.338, 2.569, 5.678], [7.72, 7.711, 2.0], [7.329, 8.66, 7.588]], "Te": [[6.519, 1.702, 13.268], [8.556, 6.217, 10.161], [0.511, 3.377, 1.404], [5.086, 13.592, 3.098], [7.127, 10.224, 4.446], [10.96, 10.59, 12.041], [10.912, 5.222, 4.114], [13.642, 6.645, 0.417], [13.279, 10.494, 9.173], [13.217, 10.24, 5.277], [9.562, 5.307, 14.853], [14.486, 1.248, 6.789], [14.736, 6.242, 4.652], [8.837, 13.993, 4.989], [11.468, 3.008, 9.593], [8.445, 14.912, 0.794], [0.069, 0.571, 14.888], [3.227, 4.336, 14.265], [3.827, 10.628, 7.702], [1.422, 8.504, 10.317], [3.945, 10.701, 12.316], [5.844, 14.646, 5.621], [14.816, 12.886, 2.276], [0.677, 4.432, 12.269], [14.094, 13.747, 13.073], [12.093, 13.95, 5.127], [2.118, 0.651, 3.683], [2.84, 3.339, 2.949], [8.641, 15.005, 8.496], [14.433, 4.581, 8.271], [11.22, 7.388, 7.131], [4.256, 13.636, 14.794], [1.151, 13.869, 9.482], [2.437, 7.701, 14.312], [2.997, 6.741, 7.054], [11.692, 3.561, 2.026], [7.584, 2.813, 2.961], [6.547, 2.905, 9.095], [10.034, 11.394, 7.346], [7.371, 10.922, 10.405], [1.81, 12.977, 5.351], [10.855, 1.214, 13.507], [7.542, 5.678, 5.911], [6.962, 7.978, 13.141], [12.911, 3.2, 13.826], [5.069, 14.398, 10.477], [4.575, 6.11, 11.31], [5.653, 4.679, 0.605], [11.243, 7.617, 2.671], [1.087, 9.506, 2.592], [7.747, 11.093, 14.875], [14.119, 10.115, 13.72], [12.53, 13.869, 9.663], [2.918, 2.894, 8.814], [4.288, 7.088, 3.535]]}}, "structure_relaxed_by_dft": {"cubic_cell_side_angstrom": 15.269, "positions_angstrom": {"Sb": [[6.284, 5.6, 8.892], [1.305, 4.603, 5.983], [13.235, 0.678, 11.88], [15.152, 11.169, 11.288], [3.63, 13.285, 7.885], [9.199, 8.561, 15.242], [4.428, 10.057, 3.906], [7.192, 11.275, 7.153], [7.533, 2.808, 5.817], [5.315, 8.014, 0.727], [0.624, 8.55, 6.299], [14.036, 2.329, 3.515], [10.109, 12.852, 10.501], [6.164, 12.857, 12.667], [1.068, 6.857, 1.582], [3.84, 1.201, 6.408], [1.62, 10.447, 14.992], [2.236, 5.742, 9.989], [9.014, 1.928, 10.686], [14.69, 7.331, 12.923], [13.573, 10.748, 2.423], [7.372, 5.296, 13.446], [10.24, 12.509, 14.42], [4.276, 2.728, 12.238], [14.836, 13.491, 7.158], [10.658, 9.74, 4.576], [10.112, 5.162, 7.766], [15.169, 2.712, 9.639], [8.066, 12.555, 2.726], [11.613, 0.702, 7.434], [5.778, 0.629, 0.93], [14.408, 7.875, 8.799], [9.796, 9.155, 9.061], [13.309, 0.005, 1.796], [11.138, 4.728, 12.605], [5.183, 9.532, 10.269], [9.957, 1.207, 3.314], [2.703, 14.236, 12.467]], "Se": [[4.872, 3.482, 5.769], [9.242, 14.194, 12.636], [4.635, 10.736, 1.456], [10.737, 11.483, 2.598], [1.985, 1.416, 12.612], [12.219, 6.961, 11.888], [10.589, 2.565, 5.683], [7.671, 7.778, 1.92], [7.462, 8.766, 7.908]], "Te": [[6.568, 1.796, 13.663], [8.773, 6.195, 10.133], [0.663, 3.414, 1.66], [5.165, 13.433, 3.224], [7.274, 10.075, 4.481], [10.998, 10.65, 12.51], [10.948, 5.441, 3.98], [13.859, 6.51, 0.235], [13.224, 10.433, 9.348], [13.402, 10.378, 5.243], [9.7, 5.444, 15.076], [14.55, 1.071, 7.025], [14.86, 6.508, 4.599], [9.118, 14.283, 5.112], [11.553, 2.892, 9.71], [8.481, 14.975, 0.9], [0.098, 0.708, 0.0], [3.285, 4.276, 14.466], [4.048, 10.46, 7.768], [1.401, 8.899, 10.415], [4.022, 10.943, 12.458], [5.992, 14.688, 5.591], [15.049, 13.171, 2.58], [0.587, 4.63, 12.045], [14.386, 13.925, 13.571], [11.94, 14.133, 5.083], [2.328, 0.823, 4.076], [2.992, 3.47, 3.241], [8.757, 15.053, 8.894], [14.281, 4.649, 7.778], [11.464, 7.66, 7.212], [4.125, 13.845, 14.968], [1.288, 13.7, 9.43], [2.381, 7.779, 14.346], [2.912, 6.784, 6.84], [11.938, 3.658, 2.101], [7.712, 2.884, 2.983], [6.693, 2.791, 9.137], [10.121, 11.53, 7.43], [7.387, 11.262, 10.501], [1.909, 13.169, 5.511], [11.155, 1.234, 13.738], [7.869, 5.638, 6.023], [7.24, 8.117, 13.196], [13.131, 3.249, 13.985], [4.938, 14.681, 10.748], [4.73, 6.038, 11.371], [5.642, 5.003, 0.492], [11.418, 7.818, 2.552], [1.06, 9.659, 2.414], [7.777, 11.262, 15.168], [14.15, 10.217, 13.93], [12.761, 13.898, 9.897], [2.628, 3.055, 8.9], [4.247, 7.267, 3.294]]}}, "run_times": ["melt and quench on a learned NEP in LAMMPS, and an anneal on PET-MAD-S 1.6, 6 runs (98 to 102 atoms): 962 to 2,204 s each on 4 vCPUs (AMD EPYC).", "r²SCAN+rVV10 relaxation in VASP, 6 runs (98 to 102 atoms): 998 to 1,869 s each on 16 vCPUs (AMD EPYC, Intel Xeon).", "r²SCAN response to a field in VASP, with no result, 3 runs: 83 to 117 s each on 16 vCPUs (AMD EPYC, Intel Xeon).", "r²SCAN+rVV10 elastic constants in VASP, 5 runs (98 to 102 atoms): 1,213 to 1,509 s each on 16 vCPUs (AMD EPYC, Intel Xeon).", "HSE06 levels in VASP, 4 runs (98 to 102 atoms): 176 to 261 s each on 16 vCPUs (AMD EPYC, Intel Xeon).", "r²SCAN optical spectrum in VASP, 4 runs (98 to 102 atoms): 735 to 1,293 s each on 16 vCPUs (AMD EPYC).", "r²SCAN response to a field in VASP (102 atoms): 3,076 s on 16 vCPUs (AMD EPYC).", "r²SCAN+rVV10 force constants in VASP (102 atoms): 1,057 s on 16 vCPUs (Intel Xeon).", "r²SCAN+rVV10 elastic constants in VASP, with no result: 1,032 s on 16 vCPUs (AMD EPYC)."]}